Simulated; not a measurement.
{"material": "GaN with Mg on 8.33% of the cation sites and Zr on 8.33% of the cation sites, as a (0001) film at +2% biaxial strain", "series": ["GaN with 4 Mg on cation sites and 4 X on cation sites, in a cell of 48 formula units, as a film at +2% strain: the element X changes", "GaN with 4 Mg on cation sites and 4 Zr on cation sites, in a cell of 48 formula units, as a film: the strain changes", "GaN with 4 X on cation sites and 4 Zr on cation sites, in a cell of 48 formula units, as a film at +2% strain: the element X changes", "GaN with n Mg on cation sites and n Zr on cation sites, in a cell of 48 formula units, as a film at +2% strain: the number n changes"], "method": "Plane-wave PAW DFT in our DFT code, with static nuclei, in a neutral periodic cell of 48 formula units, Ga40Mg4Zr4N48. Structures were searched with the learned potential PET-MAD, which also proposed the steps, and relaxed on r²SCAN+rVV10's forces at the k-point (¼, ¼, ¼). Values in r²SCAN, PBEsol and LDA are each relaxed again in that functional, on its own lattice, and HSE06's are single points on the r²SCAN+rVV10 structures. Energies, gaps and charges are taken on four k-points that include Γ, after a search for lower electronic states, which also tries spin in the main method, and in the others if the gap is narrow. A gap is between the last filled and the first empty level there, a defect's included. The smooth cutoff is centred at 570 eV, or 510 eV in HSE06. The film is a bulk cell with no surfaces, whose plane is held at this strain from the same composition's stress-free wurtzite phase (positive is tensile). Its height is free. The cations are in one fixed quasi-random arrangement. Coordinations are Hoppe's effective ones, with their weighted bond lengths. The dopants' and vacancies' sites aren't searched again in the reversed state, so it can differ in energy. Uniform reversal is a climbing elastic band on which the columns of atoms along c are held in step. The atoms are otherwise free. A barrier is its top over the starting state. That top wasn't tested for a second unstable direction, so a lower way may lie beside it. The polarisation is half the charge that a reversal moves along c, by Berry phases. Those phases, and the images' and the reversed state's energies, are at (¼, ¼, ¼). The steepest slope is the field along c at which the band's own path would run downhill throughout. Nothing is relaxed in a field, so it only estimates the intrinsic coercive field. Real films switch by nuclei and moving walls, at lower fields. The free path holds no atoms, and its barrier depends on the cell's size. It was searched with PET-MAD, on which its way between the saddles rests. The other methods have only the saddle that is highest in the main one.", "known_errors": ["The checks against measurements give mean differences, for r²SCAN+rVV10 unless another method is named. Our marks were set beforehand. A value's is in brackets, and changes between compositions or stresses have to be within 50% of their size, with 80% going the right way.", "The polarisation, against the remanent one of AlScN, AlBN, AlYN, AlGdN, GaScN and ZnMgO films: 7% off on 15 values (mark 10%); the changes are 37% off; 6 of 6 go the right way. This met our marks.", "The steepest slope of a uniform reversal's energy against its polarisation, in stress-free cells, against alloy films' coercive fields: 4.0 times as large on 9 values (mark 50%). This missed our marks. In clamped AlScN it's 6 times. Films switch by nuclei and moving walls.", "That slope's relative changes, against those of coercive fields: the changes are 39% off; 12 of 14 go the right way. This met our marks.", "Barriers have no measured values. Other dopants weren't checked, nor the effects of vacancies.", "VASP's r²SCAN+rVV10 differs by 1% on 6 barriers (of 228 meV per formula unit on average).", "In undoped crystals, on 24 barriers (of 409 meV per formula unit on average), the differences from the RPA are 3% for r²SCAN+rVV10, 4% for r²SCAN, 8% for PBEsol, 4% for LDA and 2% for HSE06.", "The free path is searched twice, the second time harder, and the lower sound one is kept. ", "Our DFT code warns that the Berry phases' mesh is coarse, but 2×2×4 k-points changed 7 polarisations by 0.2% at most.", "Another quasi-random arrangement of the dopants changed 12 uniform barriers by 4% on average, and 19 meV per formula unit at most."], "starting_state": {"r²SCAN+rVV10": {"a_A": 3.297, "c_A": 5.123, "c_over_a": 1.554, "mean_u": 0.387, "least_and_most_buckling_of_a_column_A": [0.39, 0.63], "volume_per_cation_site_A3": 24.11, "by_element": {"Ga": {"coordination": 4.0, "bond_A": 1.968, "bader_charge_e": 1.65}, "Mg": {"coordination": 4.0, "bond_A": 2.086, "bader_charge_e": 1.7}, "Zr": {"coordination": 4.0, "bond_A": 2.077, "bader_charge_e": 2.31}, "N": {"coordination": 3.9, "bond_A": 1.984, "bader_charge_e": -1.71}}, "mean_stress_in_the_plane_GPa": 7.2}, "gap_eV": {"r²SCAN+rVV10": 2.07, "HSE06": 2.9}}, "uniform_reversal": {"by the layered hexagonal structure": {"motion": "Each buckled layer flattens, and buckles the other way.", "barrier_meV_per_formula_unit": {"r²SCAN+rVV10": 339.8, "r²SCAN": 342.7, "PBEsol": 321.6, "LDA": 334.6, "HSE06": 346.0}, "polarisation_uC_per_cm2": {"r²SCAN+rVV10": 117.3, "r²SCAN": 117.2, "PBEsol": 117.1, "LDA": 119.0}, "steepest_slope_as_a_field_there_and_back_MV_per_cm": {"r²SCAN+rVV10": [28.1, 28.0], "r²SCAN": [28.4, 28.2], "PBEsol": [26.6, 26.4], "LDA": [28.0, 27.9]}, "reversed_state's_energy_meV_per_formula_unit": {"r²SCAN+rVV10": 1.4, "r²SCAN": 1.5, "PBEsol": 1.6, "LDA": 1.2}, "r²SCAN+rVV10": {"anions'_mean_travel_against_the_cations_A": 1.153, "effective_charge_of_an_anion_over_that_travel_e": -3.06, "images": {"charge_switched_uC_per_cm2": [0.0, 7.2, 20.4, 39.1, 60.4, 86.2, 116.7, 146.3, 172.5, 194.8, 213.5, 226.9, 234.6], "energy_meV_per_formula_unit": [0.0, 15.0, 60.9, 136.1, 223.5, 304.0, 340.0, 306.2, 225.8, 135.1, 60.8, 15.9, 1.4], "largest_force_left_eV_per_A": 0.03}}, "top": {"r²SCAN+rVV10": {"a_A": 3.297, "c_A": 4.804, "c_over_a": 1.457, "mean_u": 0.4992, "least_and_most_buckling_of_a_column_A": [0.0, 0.02], "volume_per_cation_site_A3": 22.61, "by_element": {"Ga": {"coordination": 3.3, "bond_A": 1.904, "bader_charge_e": 1.69}, "Mg": {"coordination": 3.8, "bond_A": 2.042, "bader_charge_e": 1.71}, "Zr": {"coordination": 4.1, "bond_A": 2.062, "bader_charge_e": 2.32}, "N": {"coordination": 3.4, "bond_A": 1.924, "bader_charge_e": -1.75}}, "mean_stress_in_the_plane_GPa": -8.3}, "gap_eV": {"r²SCAN+rVV10": 1.88, "HSE06": 2.68}}}}, "lowest_free_path_found": {"search": "PET-MAD relaxed 10 paths, towards 1 reversed state. The one that was kept, by its r²SCAN+rVV10 top, began as the route by the layered hexagonal structure, taken by single columns. It has 14 high summits in PET-MAD, of which r²SCAN+rVV10 refined 1.", "barrier_meV_per_formula_unit": {"r²SCAN+rVV10": 93.7, "r²SCAN": 89.0, "PBEsol": 87.6, "LDA": 93.3, "HSE06": 87.0}, "r²SCAN+rVV10": {"barrier_eV_per_cell": 4.5, "barrier_over_the_lowest_uniform_one": 0.28, "columns_at_the_top": {"under a fifth of the way": 8, "on their way": 1, "over four fifths of the way": 15}}, "top": {"r²SCAN+rVV10": {"a_A": 3.297, "c_A": 5.189, "c_over_a": 1.574, "mean_u": 0.536, "least_and_most_buckling_of_a_column_A": [-0.66, 0.6], "volume_per_cation_site_A3": 24.42, "by_element": {"Ga": {"coordination": 3.9, "bond_A": 1.961, "bader_charge_e": 1.65}, "Mg": {"coordination": 3.9, "bond_A": 2.075, "bader_charge_e": 1.7}, "Zr": {"coordination": 4.0, "bond_A": 2.071, "bader_charge_e": 2.31}, "N": {"coordination": 3.9, "bond_A": 1.977, "bader_charge_e": -1.71}}, "mean_stress_in_the_plane_GPa": 5.4}, "gap_eV": {"r²SCAN+rVV10": 1.9, "HSE06": 2.72}}}, "changes": {"from": "GaN with Mg on 8.33% of the cation sites and Zr on 8.33% of the cation sites, as a (0001) film at 0% biaxial strain", "the barrier to uniform reversal by the layered hexagonal structure, in meV per formula unit": {"r²SCAN+rVV10": -94.4, "r²SCAN": -87.9, "PBEsol": -90.6, "LDA": -96.9, "HSE06": -89.3, "methods_agree_on_the_sign": "yes"}, "the barrier on the lowest free path found, in meV per formula unit": {"r²SCAN+rVV10": -10.0, "r²SCAN": -8.8, "PBEsol": -9.4, "LDA": -10.4, "HSE06": -8.1, "methods_agree_on_the_sign": "yes"}, "the polarisation that reverses by the layered hexagonal structure, in μC/cm²": {"r²SCAN+rVV10": -8.7, "r²SCAN": -8.3, "PBEsol": -8.6, "LDA": -9.1, "methods_agree_on_the_sign": "yes"}}, "r²SCAN+rVV10_structure_at_the_top_by_the_layered_hexagonal_structure": {"cell_A": [[9.89, 0.0, 0.0], [0.0, 11.421, 0.0], [0.0, 0.0, 9.608]], "fractional_positions": {"Ga": "0.0052 0.9989 0.9714; 0.1688 0.2449 0.9708; 0.0008 0.1631 0.2193; 0.1669 0.4112 0.2138; 0.9931 0.9983 0.4726; 0.1604 0.2463 0.4731; 0.9992 0.1659 0.7245; 0.1633 0.4108 0.7291; 0.0032 0.5015 0.9655; 0.1661 0.7562 0.9492; 0.0048 0.6720 0.2211; 0.1659 0.9232 0.2386; 0.9962 0.5006 0.4791; 0.1630 0.7531 0.4927; 0.9997 0.6668 0.7228; 0.1641 0.9227 0.7064; 0.3310 0.0001 0.9703; 0.4959 0.2483 0.9554; 0.3333 0.1679 0.2371; 0.4957 0.4050 0.2135; 0.5068 0.2458 0.4886; 0.3319 0.1633 0.7078; 0.3323 0.4983 0.9567; 0.4982 0.7534 0.9479; 0.4982 0.9280 0.2222; 0.5037 0.7556 0.4957; 0.5019 0.9231 0.7217; 0.8341 0.2506 0.9626; 0.6633 0.1625 0.2045; 0.6707 0.9986 0.4728; 0.8304 0.2451 0.4812; 0.6671 0.1623 0.7380; 0.8368 0.4165 0.7235; 0.6652 0.5005 0.9516; 0.8387 0.7494 0.9648; 0.8357 0.9214 0.2046; 0.6693 0.4994 0.4941; 0.8359 0.7536 0.4801; 0.6732 0.6709 0.7230; 0.8346 0.9191 0.7389", "Mg": "0.3351 0.0010 0.4732; 0.5020 0.4126 0.7313; 0.3322 0.6688 0.7252; 0.6650 0.9987 0.9711", "Zr": "0.3287 0.6694 0.2151; 0.3322 0.4938 0.4876; 0.8343 0.4133 0.2217; 0.6665 0.6712 0.2224", "N": "0.0005 0.0015 0.2198; 0.1637 0.2477 0.2195; 0.9960 0.1641 0.4741; 0.1517 0.4105 0.4692; 0.9980 0.0022 0.7236; 0.1649 0.2471 0.7238; 0.9991 0.1669 0.9692; 0.1672 0.4144 0.9722; 0.0110 0.5071 0.2192; 0.1602 0.7601 0.2209; 0.9990 0.6649 0.4749; 0.1569 0.9156 0.4723; 0.0003 0.4992 0.7247; 0.1595 0.7560 0.7206; 0.0040 0.6659 0.9683; 0.1679 0.9177 0.9722; 0.3309 0.0039 0.2266; 0.5001 0.2444 0.2205; 0.3325 0.1782 0.4727; 0.5126 0.4115 0.4761; 0.3315 0.9989 0.7168; 0.5005 0.2397 0.7228; 0.3328 0.1654 0.9717; 0.4983 0.4178 0.9665; 0.3330 0.4889 0.2292; 0.4975 0.7646 0.2210; 0.3342 0.6743 0.4650; 0.5093 0.9157 0.4759; 0.3242 0.4957 0.7100; 0.5093 0.7526 0.7221; 0.3316 0.6646 0.9759; 0.4907 0.9139 0.9672; 0.6682 0.9993 0.2166; 0.8330 0.2394 0.2202; 0.6690 0.1632 0.4714; 0.8326 0.4149 0.4643; 0.6711 0.9994 0.7263; 0.8329 0.2522 0.7234; 0.6669 0.1755 0.9702; 0.8346 0.4195 0.9805; 0.6535 0.4940 0.2197; 0.8438 0.7557 0.2214; 0.6687 0.6651 0.4650; 0.8326 0.9151 0.4700; 0.6770 0.5057 0.7253; 0.8363 0.7521 0.7230; 0.6667 0.6676 0.9796; 0.8423 0.9125 0.9726"}}, "run_times": ["one route's r²SCAN+rVV10 relaxations and elastic bands in our DFT code, with starts and steps from PET-MAD (96 atoms): 838 s on 8 vCPUs (AMD EPYC 9755).", "a search for paths with PET-MAD, and its r²SCAN+rVV10 saddles in our DFT code, 2 runs (96 atoms): 1,939 to 7,535 s each on 16 vCPUs (Intel Xeon 6975P-C, Intel Xeon Platinum 8259CL).", "r²SCAN+rVV10 single points in our DFT code, with a search for lower electronic states and Bader charges (96 atoms): 606 s on 8 vCPUs (AMD EPYC 9755).", "the phases, bands and saddle relaxed again in r²SCAN, in our DFT code, with steps from PET-MAD (96 atoms): 548 s on 8 vCPUs (AMD EPYC 9755).", "r²SCAN single points in our DFT code, with a search for lower electronic states (96 atoms): 354 s on 8 vCPUs (AMD EPYC 9755).", "the phases, bands and saddle relaxed again in PBEsol, in our DFT code, with steps from PET-MAD (96 atoms): 491 s on 8 vCPUs (AMD EPYC 9755).", "PBEsol single points in our DFT code, with a search for lower electronic states (96 atoms): 99 s on 8 vCPUs (AMD EPYC 9755).", "the phases, bands and saddle relaxed again in LDA, in our DFT code, with steps from PET-MAD (96 atoms): 449 s on 8 vCPUs (AMD EPYC 9755).", "LDA single points in our DFT code, with a search for lower electronic states (96 atoms): 93 s on 8 vCPUs (AMD EPYC 9755).", "HSE06 single points in our DFT code, with a search for lower electronic states (96 atoms): 32 s on one H100.", "r²SCAN+rVV10 single points in our DFT code, with a search for lower electronic states and Berry phases (96 atoms): 574 s on 8 vCPUs (AMD EPYC 9755).", "r²SCAN single points in our DFT code, with a search for lower electronic states and Berry phases (96 atoms): 623 s on 8 vCPUs (AMD EPYC 9755).", "PBEsol single points in our DFT code, with a search for lower electronic states and Berry phases (96 atoms): 187 s on 8 vCPUs (AMD EPYC 9755).", "LDA single points in our DFT code, with a search for lower electronic states and Berry phases (96 atoms): 198 s on 8 vCPUs (AMD EPYC 9755)."]}